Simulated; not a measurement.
{"formula": "MoRh6Pd", "space_group": "P4/mmm", "property": "optical response and colour of a metal", "method": {"name": "r²SCAN", "program": "dft", "known_error": "In our tests on 21 metals, its reflectance near 633 nm missed the measured one by 4 percentage points in the median, but by 19 to 28 in copper, TiN and AuAl₂, and in an earlier test by 38 in VN."}, "notes": ["The spectrum is that of independent particles, without local fields or spin–orbit coupling. The free electrons' damping isn't calculated, but taken as 0.1 eV. The transitions between bands are smeared by 0.1 eV, and their lifetimes, which would smooth peaks and dips, are left out.", "A reflectance is a flat surface's at normal incidence, and the colour is that of its mirror reflection in daylight. They and ε are means over polarisations. The film is free-standing and has that mean ε, and the sunlight is AM1.5G. The sphere is far smaller than the wavelength, and a value for a range is a mean over photon energy. The dip is the lowest clear local minimum from 390 to 750 nm, and its place is only rough.", "The lowest plasmon is taken as the first energy at which ε₁ rises through zero with an ε₂ under 2, or under 5 if that zero is sharp. The strongest peak of energy loss can lie far higher. Over 8 eV ε₁ often grazes zero, so the plasmon can be many eV wide, and another zero could have counted. Its energy hasn't been tested against measurement."], "structure": {"cell": {"a": 3.834, "c": 7.638}, "sites": [["Mo", "1a", 0, 0, 0], ["Rh", "1c", 0.5, 0.5, 0], ["Rh", "1d", 0.5, 0.5, 0.5], ["Rh", "4i", 0, 0.5, 0.2424], ["Pd", "1b", 0, 0, 0.5]], "relaxed_in": "r²SCAN", "starting_structure": "a calculated one from the Alexandria database"}, "values": {"unscreened_plasma_energy_of_free_electrons_eV": 5.9, "least_unscreened_plasma_energy_over_polarisations_eV": 5.15, "polarisation_of_plasmon_and_onset": "across c", "lowest_plasmon_eV": 9.21, "interband_onset_eV": null, "reflectance_percent": {"450 nm": 73, "550 nm": 74, "633 nm": 76, "650 nm": 76}, "permittivity_at_633_nm": {"ε1": -25, "ε2": 41}, "dip_in_reflectance": {"wavelength_nm": 420, "reflectance_percent": 73}, "interband_ε2": {"0.5 eV": 189, "0.75 eV": 110, "1 eV": 72, "1.25 eV": 62, "1.5 eV": 58, "2 eV": 39, "3 eV": 22, "5 eV": 5.0}, "plasmonic_quality_−ε1/ε2_at_633_nm": 0.6, "colour_CIELAB": {"L*": 89, "a*": 0, "b*": 1, "C*": 1}, "sunlight_absorbed_by_an_opaque_piece_percent": 23, "daylight_through_a_10_nm_film_percent": 9, "width_of_hyperbolic_range_eV": 0.0, "absorption_of_a_small_sphere_in_water_um2_per_um3": {"400 to 700 nm": 6.8, "700 to 1350 nm": 2.0}, "mean_interband_ε2_from_800_to_2500_nm": 89}, "ground_state": {"method": "r²SCAN", "program": "dft", "energy_above_hull_meV_per_atom": 33, "magnetic_order": "none"}, "notes_on_the_results": {"notes": ["The free electrons' plasma energy is 5.90 eV (6.2 across c and 5.2 along c). The plasmon is given for light polarised across c, where the crystal conducts best. With the transitions between bands, the lowest plasmon lies at 9.21 eV, where that polarisation's ε₁ rises through zero and ε₂, with the free electrons' part, is 1.3.", "For light polarised across c, the ε₂ of the transitions between bands is already over 1 at 0.3 eV, the lowest energy that is looked at, so no onset is given. A clear window, in which it stays under 1 just above the plasmon, is looked for only where the plasmon lies under 5 eV.", "The absorption of a small sphere of it in water has no strong, clear peak between 0.5 and 5 eV, but rises to 66 μm² per μm³ by 5 eV. The sphere's plasmon needs ε₁ near −3.5 and a small ε₂."]}, "run_times": {"this_property": ["r²SCAN single point with independent-particle optics (8 atoms, 512 k-points, 146 bands, k·p interpolation between the k-points): 91 s on 4 vCPUs (AMD EPYC)."]}}